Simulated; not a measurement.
{"formula": "Ba2MnP2", "space_group": "Ibam", "property": "magnetocrystalline anisotropy and orbital moments", "method": {"name": "r²SCAN with spin–orbit coupling, in the projected form, by second variation", "program": "dft", "known_error": "On insulators with first-row d³ or high-spin d⁵ ions in our tests, it missed the measured anisotropy by up to 0.35 meV per magnetic atom. On eight of those in the DFT code, second variation missed by up to 0.13 meV, which was half of that crystal's measured value, and gave the wrong sign for one with a tiny anisotropy. r²SCAN has no unique form for spins that can tilt. On 60 random magnets with small cells, in the DFT code but with older PAW data and coarser k-meshes, the spin–orbit part in its multicollinear form, which we trust less, differed from the projected form's by a median of 21%, and had the other sign for 6. In the projected form, second variation came within 10% of self-consistent runs for 56 of the 58 of those that had both."}, "notes": ["The anisotropy is for 0 K, and includes the dipolar energy. We haven't tested the orbital moments against measurements.", "The remaining notes are on the crystal's structure and ground state.", "Without a U, the gap in r²SCAN+rVV10 of a compound with moments on an open d shell can be several times too narrow.", "r²SCAN+rVV10 can choose the wrong magnetic order, or give one to a crystal that really has none."], "values": {"anisotropy_constant_MJ_per_m3": 0.02, "anisotropy_energy_meV_per_magnetic_atom": 0.017, "easy_axis": "[1 −0.06 0]", "hard_axis": "c", "direction_is_clear_of_the_known_error": false, "orbital_moments_μB": {"spins along [1 −0.06 0]": {"Mn": 0.005}, "spins along [0.22 1 0]": {"Mn": 0.004}}}, "structure": {"cell": {"a": 6.87, "b": 13.13, "c": 6.275}, "sites": [["Ba", "8j", 0.1806, 0.357, 0], ["Mn", "4a", 0, 0, 0.25], ["P", "8j", 0.1981, 0.1041, 0]], "relaxed_in": "r²SCAN+rVV10", "starting_structure": "a calculated one from the Alexandria database"}, "ground_state": {"method": "r²SCAN+rVV10", "program": "dft", "energy_above_hull_meV_per_atom": 2, "magnetic_order": "antiferromagnetic"}, "notes_on_the_results": {"notes": ["In the calculated order, spins are opposed in all of the Mn–Mn pairs at 3.14 Å. The real crystal's pattern can be another.", "Spin–orbit coupling is added to the collinear state by second variation. In r²SCAN the spin moments within atomic spheres are Mn ±3.88 μB. Without spin–orbit coupling, and on a rough k-mesh, the gap is about 1.0 eV.", "The easiest direction comes out as [1 −0.06 0]. Spins along [0.22 1 0] cost 0.0172 meV per magnetic atom more, and along c, the hardest, 0.0980. The barrier between the first two is K = 0.0195 MJ/m³. K is less than semilocal functionals usually miss by in an insulator, so which direction is easier isn't settled. The order has less symmetry than the crystal, and this is for the domain whose spins are reversed by the shortest step along [1 −1 1] and kept by that along [111].", "In meV per magnetic atom, the energy along [0.22 1 0] less that along [1 −0.06 0] is made of +0.0175 from spin–orbit coupling in second variation and −0.0003 from the dipolar fields between the atoms (without a sample's shape). Half the change in each element's spin–orbit energy is Ba +0.0123, Mn +0.0038, P +0.0000. That splits what two elements cause together equally between them, and would add up to the first part if second order were exact.", "Orbital moments are means over a site's atoms, projected on orthogonalised (Löwdin) atomic orbitals, in second variation, and positive where parallel to the atom's spin.", "The dipolar part is summed over the spin density of the run without spin–orbit coupling. It leaves out each atom's field on itself, taking an atom to be all the points that lie nearest to it.", "In its projected form, r²SCAN sees the spin density only along the direction that is being tested, so a tilt of the spins away from that direction has no exchange field.", "The finest k-mesh has 240 points, with a smearing of 0.05 eV. The directions are compared by their free energies at that smearing. The PAW data and the cutoff, of 528 eV, are the defaults of the DFT code."]}, "run_times": {"this_property": ["r²SCAN single point (20 atoms, 30 k-points, spin-polarised): 33 s on 8 vCPUs (Intel Xeon).", "NumPy and SciPy, dipolar sum over the spin density: 18 s on 8 vCPUs (Intel Xeon).", "r²SCAN single point with force-theorem magnetic anisotropy, continued from the converged state, 2 runs (20 atoms, 30 k-points, spin-polarised): 2.6 min and 8.3 min (240-point k-mesh for the non-self-consistent bands) on 8 vCPUs (Intel Xeon).", "Together these used 94 vCPU-minutes."]}}